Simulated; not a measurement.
{"formula": "Ag2HgGeSeS3", "space_group": "Cm", "property": "lattice thermal conductivity", "of": {"temperature_K": 300}, "method": {"name": "the phonons' Boltzmann equation with three-phonon, four-phonon and isotope scattering, and wave-like tunnelling between branches, on forces from r²SCAN", "program": "The DFT code, phono3py 4.13 and FourPhonon 1.3, with our own scripts for the force constants", "known_error": "In our tests near 300 K, some in PBEsol, crystals that were too anharmonic for this method or had imaginary modes came out at 0.3 to 4 times the measured value."}, "notes": ["Se and S are ordered here on sites with like surroundings, over which a real sample may mix them at random. The conductivity is the ordered model's. Scattering by disorder is left out, so the disordered alloy's may be several times lower, above all where it mixes unlike masses.", "Wavevectors q are in the reciprocal axes of the conventional cell.", "The values leave out spin–orbit coupling.", "The remaining notes are on the crystal's structure and ground state.", "r²SCAN puts Cu's and Ag's filled d levels too high, so such a compound's gap is typically 0.6 to 1.1 eV too narrow, and can close."], "caution": "Some of these results are doubtful; see the notes after them.", "values": {"conductivity_W_per_m_K": null}, "structure": {"cell": {"a": 8.126, "b": 7.978, "c": 7.123, "beta": 124.17}, "sites": [["Ag", "4b", 0, 0.2253, 0], ["Hg", "2a", 0.4688, 0, 0.4895], ["Ge", "2a", 0.9711, 0, 0.4808], ["Se", "2a", 0.3238, 0, 0.7404], ["S", "2a", 0.8569, 0, 0.7018], ["S", "4b", 0.369, 0.2762, 0.2513]], "relaxed_in": "r²SCAN", "starting_structure": "a calculated one from the Open Quantum Materials Database"}, "ground_state": {"method": "r²SCAN", "program": "dft", "energy_above_hull_meV_per_atom": 14, "magnetic_order": "none"}, "notes_on_the_results": {"notes": ["The conductivity isn't settled, since at 300 K the calculated widths of its phonons are on average 12.9% of their frequencies, and we trust this perturbation theory only up to 8%. Without four-phonon scattering, whose calculated rates are unsure once they are so high, the mean width would be 7.1%. The fitted force constants give no imaginary phonon.", "The solution itself came to 0.31 W/(m K), as a mean over directions. That and the figures below may be far off, and count as no values. In our tests, crystals that were too anharmonic mostly came out at 0.4 to 0.9 times their measured conductivities, but CuI at 4 times. The force constants were fitted to the forces in 178 randomly displaced supercells, with Born charges found by perturbation theory with r²SCAN.", "By direction, the solution came to 0.32 W/(m K) along a, 0.31 along b and 0.30 along c.", "The heat capacity is 1.62 MJ/(m³ K). In displacements as large as classical thermal motion's, the cubic forces are 24% of the harmonic ones. The strongest bonds set that figure, which says little of a loosely held atom. Over all the modes, most of which carry little heat, the phonons' widths are on average 12.9% of their frequencies, and would be 7.1% without four-phonon scattering. Four-phonon collisions make 44% of the scattering of those that carry the heat.", "Half of the heat is carried by phonons below 28 cm⁻¹, and nine tenths below 231, in a spectrum that reaches 383 and whose widest gap runs from 272 to 340. Half is carried by free paths of over 1.5 nm, in modes that hold 1.5% of the heat capacity. Half is carried by phonons that are faster than 1.2 km/s, and half by those that live longer than 1.5 ps. These medians follow whichever modes still carry the heat, so more scattering can raise them.", "By frequency, in steps of 50 cm⁻¹ from zero, the shares of the heat are 68, 16, 3, 1, 4, 2, 1 and 5%. By branch, counted from the lowest at each wavevector, the first 6 carry 16, 23, 8, 8, 7 and 5%, and the other 18 together 33%.", "These are the 8 modes with the largest shares of the heat on this mesh of 1,458 wavevectors, each with its number of equivalent wavevectors, its frequency, speed and lifetime, and their joint share: branch 1 at q = (1/9, 0, −1/9), ×2, 7 cm⁻¹, 1.4 km/s, 50 ps, 3.9%; branch 2 at q = (1/9, 0, 0), ×2, 8 cm⁻¹, 1.6 km/s, 32 ps, 3.1%; branch 2 at q = (0, 0, 1/9), ×2, 11 cm⁻¹, 1.7 km/s, 23 ps, 2.6%; branch 4 at q = (1/9, 0, 0), ×2, 22 cm⁻¹, 3.7 km/s, 4.3 ps, 2.3%; branch 2 at q = (0, 1/9, 0), ×2, 10 cm⁻¹, 2.1 km/s, 14 ps, 2.2%; branch 2 at q = (1/9, 0, −1/9), ×2, 7 cm⁻¹, 1.3 km/s, 30 ps, 2.1%; branch 1 at q = (1/9, 1/9, −1/9), ×4, 9 cm⁻¹, 1.6 km/s, 13 ps, 2.1%; branch 2 at q = (0, 1/9, 1/9), ×4, 12 cm⁻¹, 1.4 km/s, 12 ps, 1.6%. The modes nearest Γ also stand for the longer waves that the mesh misses, so their shares, and those of the lowest frequencies, depend on the mesh. The four-phonon rates are sampled at random, so the lifetime and share of a mode that is scattered mostly that way can be far off.", "It would be 60% higher without four-phonon scattering, the same with one isotope of each element, and the same by relaxation times, which treat every collision as resisting the flow. Tunnelling between modes gives 53% of it, or 0.16 W/(m K), which is left out of the shares of the heat above. Our own correction for the longest sound waves, which phono3py's mesh samples poorly, gives 6% of the conductivity. In grains of 100 nm, whose walls scatter every phonon, it is 0.29 W/(m K), or 94% as much. Of the heat in those grains, tunnelling aside, half is carried below 32 cm⁻¹ and nine tenths below 242, and the lowest three branches carry 43%. With the bulk crystal's tunnelling, the conductivity within such a grain is 0.31 W/(m K) along a, 0.30 along b and 0.28 along c. Tunnelling isn't calculated again for the mean values without four-phonon scattering, with one isotope of each element and in grains, but is held at 0.16 W/(m K).", "By the fitted force constants, the lowest optical mode at Γ is 19 cm⁻¹, moving the atoms mostly along b, with 46% of its kinetic energy on Hg and 41% on Ag; and the lowest mode of the waves that double the cell, at q = (0, 0, 1/2), is 16 cm⁻¹, with 56% of its kinetic energy on Ag, 29% on Hg and 10% on Se. Under 40 cm⁻¹ the fit can be off by tens of cm⁻¹, and can hide a weak instability.", "At 300 K its phonons are strongly damped. Heat then also shifts their frequencies, which is left out, and can change the value by a third or more.", "A separate calculation of its harmonic spectrum, by frozen waves, found no imaginary mode at its own wavevectors."]}, "run_times": {"this_property": ["Drawing of randomly displaced supercells: 1 s on 4 vCPUs (Intel Xeon).", "r²SCAN single point, 182 runs: from 13 s (24 atoms, 32 k-points) to 93 s (40 atoms, 60 k-points) on 16 vCPUs, summing to 86 min.", "r²SCAN DFPT permittivity and Born charges with their ground state (8 atoms, 200 k-points, further k-points of its own for the field's response): 87 s on 16 vCPUs (AMD EPYC).", "phono3py and FourPhonon, phonon Boltzmann transport with three-phonon scattering and randomly sampled four-phonon processes, after a fit of force constants to given forces (8 atoms, 1,458 three-phonon q-points): 5.5 min on 16 vCPUs (Intel Xeon).", "Together these used 25 vCPU-hours."]}}